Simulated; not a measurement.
{"formula": "Ba5Sb4", "space_group": "Cmce", "property": "point defect", "of": {"defect": "interstitial H"}, "method": {"name": "r²SCAN+rVV10 supercell at one k-point, searched from several starting structures in PBEsol, corrected for its size, and set against HSE06's band edges", "program": "VASP 6.6.1, with our DFT code for the band edges and the permittivity, and pydefect 0.10.1 for the correction"}, "notes": ["Charges from +1 to −1 were calculated, in a supercell of 54 atoms whose images lie 12.8 Å apart. There, at one mean-value k-point, away from Γ, VASP relaxed 14 defect structures with PBEsol, and then, with r²SCAN+rVV10, the best at each charge that the defect held. A relaxation stops, often at its first step in the second functional, once it is predicted to gain under 4 meV more in the first or 8 meV in the second, and that gain is counted. One that runs out of steps may have up to 50 meV left. The size correction (after Kumagai and Oba) uses a static permittivity of 18 to 20 by axis.", "H₂ is taken as no richer than at 1000 K and 1 bar, and all else is at 0 K."], "caution": "Some of these results are doubtful; see the notes after them.", "structure": {"cell": {"a": 17.788, "b": 9.055, "c": 9.102}, "sites": [["Ba", "4a", 0, 0, 0], ["Ba", "16g", 0.1462, 0.1697, 0.3342], ["Sb", "8d", 0.1987, 0, 0], ["Sb", "8f", 0, 0.1129, 0.6127]], "relaxed_in": "r²SCAN+rVV10", "starting_structure": "a measured one from the Crystallography Open Database"}, "values": {"host_band_gap_eV": 0.73, "stable_charges": [1, 0, -1], "transition_levels": [{"charges": "+1/0", "above_valence_band_eV": 0.35, "below_conduction_band_eV": 0.37}, {"charges": "0/-1", "above_valence_band_eV": 0.61, "below_conduction_band_eV": 0.12}], "formation_energy_with_fermi_level_at_valence_band_top_eV": {"+1": 0.79, "0": 1.15, "-1": 1.75}, "formation_energy_with_fermi_level_in_mid_gap_eV": 1.15, "growth_for_these_energies": {"favours_the_defect": "most", "chemical_potentials_from_elements_at_0_K_eV": {"H": -0.71}, "in_equilibrium_with": ["H₂ gas at 1000 K and 1 bar"]}, "unpaired_electrons": {"+1": 0, "0": 1, "-1": 0}}, "ground_state": {"method": "r²SCAN+rVV10", "program": "our DFT code", "energy_above_hull_meV_per_atom": 0, "magnetic_order": "none"}, "notes_on_the_results": {"notes": ["Aligned by the mean electrostatic potential, HSE06's valence-band top lies 0.17 eV below r²SCAN+rVV10's, and its conduction-band bottom 0.14 eV above r²SCAN+rVV10's, whose gap is 0.42 eV with the supercell's settings. These values leave out spin–orbit coupling, which narrows the ground state's gap by 0.02 eV. Unless it is said below, a deep level stays put while those edges move, so its depth changes by that edge's shift.", "At a charge of +1, it has 1 Sb at 1.79 Å. At a charge of 0, with one unpaired electron and 52% of the atoms' spin on two Sb, it has 1 Sb at 1.75 Å. At a charge of −1, it has 1 Sb at 1.79 Å.", "At a charge of +1 the defect can capture an electron from the conduction-band bottom, which frees 0.37 eV. Its luminescence isn't settled, since with the atoms held the charge of 0 didn't stay on the defect, so these numbers are only for information. The atoms then move, by 3.0 amu^½ Å in mass-weighted distance, and give 0.22 eV to phonons, so the emission peaks at 0.15 eV. Of that relaxation, 0.05 eV is the correction for the cell's size, mostly for the ions' polarisation beyond it. The motion and its forces are only those within the cell. By the forces that set off that motion, the phonons' mean energy is 18 meV, and so the Huang–Rhys factor is 13. That makes the band 0.15 eV wide at half its height in the cold, and 0.26 eV at 300 K. The two states' parabolas cross 0.02 eV up, which is the classical barrier to capture without light. Any error in HSE06's gap passes into these energies.", "Not every starting structure settled in the search for a distortion that traps an electron at a charge of +1, so a lower state at a charge of 0 may have been missed. In r²SCAN+rVV10 the lowest state at a charge of −1 came from the proton's own structure, and lies 0.09 eV below the best from the other starting structures. From +1 to that state the H stays bonded to Sb, and one Sb–Sb bond lengthens from 2.90 to 3.28 Å.", "The level (0/−1) lies inside r²SCAN's own conduction band, and would leave the gap if it moved with that edge to HSE06's. By this method, the last electron at a charge of −1 is bound hardly more deeply, if at all, than one that traps itself in the perfect crystal, which gains at least 0.19 eV with its self-interaction avoided. So it may belong or pass to the host, and that charge may not be stable. Only its likeliest places were calculated, so a lower one may have been missed. Only the nearest neighbours are listed, so longer bonds may be left out.", "The remaining notes are on the crystal's structure and ground state.", "In r²SCAN+rVV10, a gap as narrow as this crystal's is often half the real one, or less."], "on_the_method": {"known_error": "This sort of defect wasn't checked systematically, but donors' levels deeper than 0.1 eV were 0.4 eV from measured ones on average, and anion vacancies' 0.6 eV; formation energies were 0.5 eV off for Schottky and Frenkel pairs, nearly all in halides, and a like calculation of neutral oxygen vacancies was 0.8 eV off."}}, "run_times": {"this_property": ["Our DFT code, r²SCAN single point, 2 runs (18 atoms): 23 s (3×3×3 k-mesh) and 34 s (72 k-points) on 4 vCPUs (Intel Xeon).", "Our DFT code, r²SCAN single point with band energies, 2 runs (18 atoms, 36 k-points): 17 s (bands at 52 k-points) and 17 s (bands at 46 k-points) on 16 vCPUs (AMD EPYC).", "Our DFT code, r²SCAN single point with band energies, 2 runs (18 atoms, 36 k-points): 26 s (bands at 7 k-points) and 2.1 min (bands at 33 k-points) on 4 vCPUs (Intel Xeon).", "Our DFT code, HSE06 single point with band energies (18 atoms, 3×3×3 k-mesh, bands at 5 k-points): 6.2 min on 32 vCPUs (AMD EPYC).", "Our DFT code, r²SCAN single point with band energies (18 atoms, 36 k-points, bands at 4 k-points): 33 s on 4 vCPUs (AMD EPYC).", "Our DFT code, r²SCAN DFPT Γ-point phonons, permittivity and Born charges with their ground state (18 atoms, 36 k-points, further k-points of its own for the field's response): 2.6 min on 16 vCPUs (AMD EPYC).", "pydefect, finite-size charge corrections, 24 runs: 2 to 3 s each on 4 vCPUs (AMD EPYC), summing to 52 s.", "Its runs, timed or not, include those on the perfect crystal, and any on an element, but not those behind its hull of competing phases."]}}